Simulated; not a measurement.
{"formula": "Sr2PdTiO6", "space_group": "I4/m", "property": "refractive index and optical absorption", "method": {"name": "r²SCAN by independent particles, moved to HSE06's gap, without excitons, local fields, phonons or spin–orbit coupling", "program": "dft", "known_error": "In our tests on 54 crystals with direct gaps over 1.2 eV, it missed the refractive index measured below the gap by 3% on average, while Abbe numbers were about a quarter too high, and absorption near the edge was often only half the measured."}, "notes": ["The onsets share the error of HSE06's gap. We have no test on such crystals, and in our tests on nine compounds of Pd, Pt or Ir without moments, none an oxide, fluoride or chloride, HSE06 missed the measured gap by 0.3 eV on average, either way.", "Coordinates of k are in the reciprocal axes of the conventional cell."], "caution": "Some of these results are doubtful; see the notes after them.", "structure": {"cell": {"a": 5.511, "c": 7.886}, "sites": [["Sr", "4d", 0, 0.5, 0.25], ["Pd", "2a", 0, 0, 0], ["Ti", "2b", 0, 0, 0.5], ["O", "4e", 0, 0, 0.2524], ["O", "8h", 0.2202, 0.2856, 0]], "relaxed_in": "r²SCAN", "starting_structure": "a calculated one, made by putting other elements into a structure from the Materials Project or the Crystallography Open Database and relaxing it with the learned potential PET-OMat"}, "values": {"refractive_index_at_long_wavelengths": 2.51, "electronic_permittivity": 6.28, "refractive_index_at_589_nm": 2.74, "refractive_index_at_589_nm_by_polarisation": {"across c": 2.76, "along c": 2.7}, "birefringence_at_long_wavelengths": 0.029, "birefringence_at_589_nm": 0.059, "abbe_number": null, "onset_of_direct_absorption_at_1_per_μm_eV": 2.52, "onset_above_band_gap_eV": 0.21, "onset_of_direct_absorption_at_10_per_μm_eV": 3.05, "direct_absorption_at_589_nm_per_μm": 0, "efficiency_of_an_ideal_solar_cell_0.5_μm_thick_by_direct_absorption_percent": 11.7}, "ground_state": {"method": "r²SCAN", "program": "dft", "energy_above_hull_meV_per_atom": 4, "magnetic_order": "none"}, "notes_on_the_results": {"notes": ["Every transition is moved up by 1.28 eV, which makes the least direct gap 2.33 eV, as in HSE06. That is also its band gap, to within 0.02 eV.", "The transition across r²SCAN's least direct gap, at the zone-boundary point k = (0, 0, 1), is forbidden or nearly so: its Kane energy 2|p|²/m is under 0.01 eV. The first transition at that point whose mean Kane energy is 1 eV or more lies 1.11 eV higher.", "The polarisations' onsets lie close together: their spread, from where one reaches 1 per μm to where all do, is 0.01 eV.", "Up to 9 eV, the mean ε₂, smoothed, has peaks of 9.1 at 3.7 eV and 11 at 5.8 eV.", "The mean index rises by 0.3192 from 656 to 486 nm, for an Abbe number of 5.5, which doesn't count, since the crystal absorbs at or near those wavelengths.", "Sunlight (AM1.5G) offers 8.8 mA/cm² above the band gap of 2.31 eV, of which a film 500 nm thick on a mirror, with no reflection at its front, absorbs 6.3. With only the radiative loss of a perfect absorber with that gap, a film's efficiency would be 11.7%. That is as uncertain as the absorption near the edge.", "The shift exceeds the gap that it corrects, so the strength of the absorption near the edge is uncertain.", "The remaining notes are on the crystal's structure and ground state.", "In our tests on compounds of Rh, Ir, Pd, Pt or Au with oxygen or a halogen, so narrow a gap in r²SCAN was typically 45 to 65% narrower than HSE06's, which may itself be too wide."]}, "run_times": {"this_property": ["HSE06 single point with band energies (10 atoms, 5×5×5 k-mesh, bands at 6 k-points): 21 s on 16 vCPUs (AMD EPYC).", "r²SCAN single point with independent-particle optics, 2 runs (10 atoms, 5×5×5 k-mesh): 7 s (1 k-point for the optics, 34 empty bands) and 1.7 min (48 empty bands) on 4 vCPUs (AMD EPYC).", "Together these used 13 vCPU-minutes."]}}